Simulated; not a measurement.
{"formula": "GeTe", "space_group": "Pnma", "property": "core-level shift in X-ray photoemission", "of": {"line": "Ge 3d", "reference": "germanium, in space group 227"}, "method": {"name": "r²SCAN without spin–orbit coupling, with a core electron taken out of one atom in a supercell of 64 atoms, and the valence electrons relaxed (ΔSCF). Our own script subtracts the reference crystal's result", "program": "VASP 6.6.1, with our DFT code and pydefect 0.10.1 for a charged supercell's images", "known_error": "In our tests on 31 lines of mostly covalent crystals with a gap and no oxygen or halogen, it missed the measured shifts by 0.3 eV on average, usually too high, and by about 0.9 in diamond, AlN and ZnS, while in ionic oxides most shifts were about 1 eV too high."}, "notes": ["The hole leaves the supercell charged. The screening part includes a correction of +0.10 eV for its periodic images, with the electrons' permittivity of 13.0 to 21.7 that our DFT code gives in r²SCAN.", "Counted from the valence band's top, as the known error's measurements of such crystals are too, a shift tells as much of that top as of the atom's charge. Counted from the Fermi level, as most spectra are, the line would lie higher by up to that top's real distance from the conduction band. The top is r²SCAN's, whose error differs between kinds of state, so a small shift between two crystals with unlike tops may be the functional's.", "If the valence band's top is mainly of the p states of Te, spin–orbit coupling would raise it, and the shift with it, by tenths of an eV.", "The reference is counted from its valence band's top, so the shift is higher than it would be from its Fermi level, by up to its gap. The reference's hole is corrected for its periodic images, and that is subtracted with it.", "A positive shift is a higher binding energy than the reference's. The initial-state part is from the level's depth in the ground state, and the screening part is positive where the hole is screened less well than in the reference. Satellites, vibrations and surfaces are left out.", "The level's depth is from the crystal's own cell, and the screening part from two runs of the supercell with the same settings, with the hole and without. There the hole's atom is a species of its own, and the others may have softer PAW files.", "The reference was calculated at its measured structure."], "caution": "The crystal's structure or ground state is in some doubt; see the notes after the results.", "structure": {"cell": {"a": 11.815, "b": 4.14, "c": 4.635}, "sites": [["Ge", "4c", 0.1299, 0.25, 0.0945], ["Te", "4c", 0.358, 0.25, 0.9925]], "relaxed_in": "r²SCAN+rVV10", "starting_structure": "a calculated one from the Materials Project"}, "values": {"binding_energy_from_the_valence_band_top_eV": 29.81, "binding_energy_shift_eV": 0.45, "initial_state_part_eV": 0.31, "screening_part_eV": 0.14, "counted_from": "the valence band's top", "reference_counted_from": "the valence band's top"}, "ground_state": {"method": "r²SCAN+rVV10", "program": "our DFT code", "energy_above_hull_meV_per_atom": 57, "magnetic_order": "none"}, "notes_on_the_results": {"notes": ["The remaining notes are on the crystal's structure and ground state.", "Started from a learned potential's guess instead, DFT relaxes the crystal into another form, with space group Pnma and 26.71 Å³ per atom, which is 15 meV per atom lower.", "The crystal lies 57 meV per atom above another structure of this formula, one from Alexandria in space group R-3m.", "Another structure of this formula, one from the Materials Project in space group R3m, lies 32 meV per atom below the crystal.", "In r²SCAN+rVV10, a gap as narrow as this crystal's is often half the real one, or less."]}, "run_times": {"this_property": ["Our DFT code, r²SCAN DFPT permittivity and Born charges with their ground state (8 atoms, 168 k-points, further k-points of its own for the field's response): 68 s on 16 vCPUs (AMD EPYC).", "Our DFT code, r²SCAN DFPT permittivity and Born charges with their ground state (2 atoms, 9×9×9 k-mesh, further k-points of its own for the field's response): 6 s on 4 vCPUs (AMD EPYC).", "pydefect, image-charge correction, 2 runs: 2 to 3 s each on 4 vCPUs (AMD EPYC).", "Its runs, timed or not, include those on its reference."]}}